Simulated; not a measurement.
{"material": "amorphous SiO₂/largely crystalline HfO₂ with an oxide layer of 75% Ce and 25% Eu", "family": "dipole layers between amorphous silica and largely crystalline hafnia", "design": {"dopant": "Eu", "codopant": "Ce", "share": 75}, "added_cations_1e14_per_cm2": {"Ce": 5.44, "Eu": 1.81}, "method": "Learned potentials made this structure. NEP89 quenched the two films, and PET-MAD relaxed them, and then, with every mass set to 25 u, melted the middle of the stack at 5000 K, held it at 3200 K for 4.5 ps, cooled it to 1400 K in 9 ps and then to 100 K, and relaxed it. r²SCAN in VASP at 420 eV (PAW, Γ point, dipole correction) then relaxed it for up to 12 steps, towards 0.12 eV/Å. Atoms tagged 0 stayed where the potentials put them, and those tagged 2 moved as one body. A threshold shift is the vacuum step of a blank, which is the same stack with a layer of HfO₂, less this stack's. The learned potential is poor for open 4f shells, so it melted Y in place of Eu, and only the DFT relaxation tells the two apart. There Eu is trivalent, with its 4f electrons held in the core, so their levels are left out of the gap. Our DFT code has no PAW file of Eu, Gd or Yb with 4f in the core, so VASP calculated these cells. The undoped ones are our DFT code's.", "check_against_measurements": "This method missed its check: for six elements, differences between mean shifts were 0.32 V off, where 0.25 was allowed and predicting no change gives 0.44. That supports a large change's direction, and not its size. The other quantities are unchecked. No measured shift was compared for Ce. No measured shift was compared for Eu.", "limits": "There is no silicon channel, gate metal or fixed charge, and the layer was put at the interface by hand. The potentials have no explicit long-range electrostatics. PET-MAD's energies favour large dipoles more than r²SCAN's do, so it probably exaggerates differences between layers. The slab's free faces can set its gap. The melt's height is fixed by an assumed volume for each oxide, which the added thickness mostly repeats.", "note": "This is one small glass. Its step scatters from glass to glass by 0.6 to 1.2 V, depending on the layer, so only the mean of many is a prediction. A state's shares are of its weight inside VASP's PAW spheres, and another division would give other shares.", "zero_of_the_shifts": "The blank only adds HfO₂ to HfO₂, which should shift nothing, yet its vacuum step lies 0.26 ± 0.05 V from that of the stack with no layer, for an unknown cause. So the zero of these shifts is unsure by about that much, and those from the blank were mostly more negative than the measured ones.", "threshold_shift_of_all_cells_V": {"mean": -0.483, "standard_error": 0.062, "cells": 123, "mean_from_the_stack_with_no_layer": -0.203}, "r2SCAN": {"vacuum_step_hafnia_less_silica_eV": -0.845, "slab_gap_eV": 0.585, "highest_filled_state_shares": {"O": 0.94, "Si": 0.0, "Hf": 0.06, "Ce": 0.0, "Eu": 0.0}, "lowest_empty_state_shares": {"O": 0.01, "Si": 0.0, "Hf": 0.0, "Ce": 0.99, "Eu": 0.0}, "threshold_shift_V": -0.162, "largest_force_left_eV_per_angstrom": 0.13, "dopants": {"Ce": {"effective_coordination_number": 4.18, "oxygen_bond_angstrom": 2.193, "share_of_its_oxygens_on_Si": 0.54, "share_of_its_oxygens_on_Hf": 0.5}, "Eu": {"effective_coordination_number": 5.61, "oxygen_bond_angstrom": 2.344, "share_of_its_oxygens_on_Si": 0.67, "share_of_its_oxygens_on_Hf": 0.5}}, "Si_O_Si_bridges": 37, "oxygens_on_one_Si": 22, "O_O_bonds": 0}, "structure_from_the_learned_potentials": {"cell_angstrom": [10.5, 10.5, 30.0], "elements": "O Si O Si O O O O O O Si O Si O O O O Si O Si O O O Si O O Si O O O O Si Si Si O O Si O Si O O O O O O O Si Si Si O Si O Si Si O Si O O O O Si O Si Si O O O O O O Si O O Hf O O Hf Hf Hf Hf O Hf O O Hf O Hf Hf Hf Hf O Hf O O O Hf O O Hf Hf O O O O O O O O O O O Hf Hf O O O O O Hf O Hf Hf O Hf Hf O O O Hf O O O O O O O Hf O O O O O O O Ce O O O O O Ce O Ce Ce O O O O O Ce Eu Eu O Ce O O O", "tags": "01110011101001001010010001100110000011100011000111010000011110111111101121121222211212222111122112211222212212121121222121121112222112111112121111111111111111111111111", "positions_angstrom": [[3.092, 1.121, 7.855], [0.535, 0.597, 18.306], [5.294, 6.054, 10.029], [4.423, 8.286, 13.106], [2.183, 6.984, 6.064], [3.866, 6.94, 8.105], [1.843, 2.426, 9.646], [10.49, 7.034, 10.848], [4.51, 0.493, 14.125], [9.058, 6.115, 8.773], [3.863, 0.507, 12.627], [5.565, 9.463, 7.697], [1.804, 0.98, 8.821], [0.435, 4.626, 9.603], [3.583, 2.873, 6.041], [0.832, 9.074, 6.703], [8.807, 3.531, 11.06], [8.568, 6.41, 7.263], [1.88, 10.194, 9.774], [7.041, 9.083, 8.258], [3.903, 4.361, 8.338], [8.99, 1.416, 14.318], [1.005, 6.893, 8.376], [4.42, 4.039, 6.824], [9.868, 6.897, 6.374], [7.546, 9.985, 12.256], [5.706, 2.845, 11.69], [9.535, 0.22, 5.694], [8.294, 2.97, 8.324], [1.373, 3.598, 11.879], [4.569, 1.681, 11.743], [8.001, 0.454, 6.227], [0.483, 0.132, 6.429], [3.167, 1.306, 6.25], [6.786, 10.088, 5.489], [8.024, 4.979, 6.64], [4.001, 4.03, 15.179], [7.112, 6.084, 11.967], [6.381, 8.481, 15.488], [7.524, 7.674, 7.505], [7.779, 2.079, 6.049], [0.487, 0.898, 7.876], [7.313, 9.092, 9.86], [9.687, 9.572, 10.968], [7.997, 10.326, 7.756], [5.934, 3.531, 7.031], [3.774, 6.914, 6.46], [7.986, 2.714, 9.923], [1.696, 3.912, 10.309], [3.042, 8.414, 13.946], [7.532, 3.424, 6.972], [4.219, 5.612, 15.356], [3.947, 5.738, 9.211], [5.308, 9.598, 6.1], [4.627, 8.132, 5.749], [0.841, 7.464, 6.852], [4.285, 0.281, 5.682], [8.274, 1.14, 10.183], [10.473, 9.105, 13.67], [3.16, 3.571, 13.869], [1.741, 4.15, 13.358], [4.343, 5.45, 5.996], [0.021, 6.182, 9.475], [5.556, 5.826, 11.624], [9.599, 7.079, 16.438], [3.139, 3.536, 16.537], [2.799, 5.181, 10.274], [4.566, 6.875, 12.356], [6.849, 2.493, 12.791], [1.712, 0.873, 5.618], [8.187, 10.182, 10.787], [6.381, 2.911, 10.205], [3.637, 3.086, 22.504], [10.216, 0.075, 15.044], [10.092, 10.313, 17.11], [8.837, 8.333, 24.458], [3.109, 10.218, 20.275], [10.134, 3.082, 24.087], [2.223, 8.334, 22.986], [4.886, 3.082, 24.088], [6.358, 10.082, 22.696], [8.914, 8.507, 17.732], [1.942, 10.284, 18.559], [8.886, 6.581, 22.501], [5.085, 2.86, 17.411], [8.837, 1.335, 24.458], [10.134, 6.581, 24.086], [10.135, 10.081, 24.087], [7.471, 1.332, 22.983], [1.994, 3.426, 19.776], [4.688, 8.901, 19.944], [0.921, 3.762, 16.627], [7.377, 9.573, 18.517], [8.886, 10.081, 22.501], [3.588, 8.335, 24.462], [8.091, 5.405, 16.639], [2.238, 1.515, 20.778], [3.588, 4.839, 24.463], [2.222, 4.835, 22.987], [3.561, 6.866, 20.351], [7.293, 8.293, 20.906], [0.778, 4.832, 24.509], [3.588, 1.335, 24.461], [8.838, 4.834, 24.459], [1.109, 6.584, 22.698], [9.923, 0.819, 19.458], [8.888, 3.082, 22.5], [6.031, 8.331, 24.507], [1.407, 4.788, 18.343], [6.359, 3.082, 22.698], [7.999, 4.483, 14.837], [4.885, 10.081, 24.088], [5.586, 2.729, 20.51], [5.021, 8.685, 16.378], [6.03, 1.332, 24.509], [4.276, 9.506, 11.994], [1.108, 3.082, 22.699], [1.109, 10.084, 22.698], [7.472, 4.832, 22.983], [4.083, 3.309, 19.229], [2.221, 1.334, 22.987], [1.144, 6.854, 17.746], [1.293, 5.674, 16.046], [7.471, 8.333, 22.984], [6.429, 9.965, 20.148], [9.487, 4.056, 17.217], [6.879, 7.051, 16.018], [3.637, 10.084, 22.503], [4.885, 6.582, 24.087], [6.358, 6.582, 22.696], [3.637, 6.585, 22.503], [8.043, 6.667, 18.48], [5.346, 6.277, 19.619], [0.78, 8.333, 24.511], [0.574, 3.658, 14.423], [2.56, 5.063, 20.805], [7.191, 6.421, 20.192], [0.038, 3.63, 20.283], [7.277, 4.511, 20.809], [0.78, 1.332, 24.511], [1.698, 8.299, 16.364], [6.03, 4.831, 24.509], [3.029, 6.958, 18.431], [2.341, 8.398, 20.878], [8.856, 3.734, 13.237], [2.243, 0.51, 12.508], [1.052, 2.144, 17.97], [7.6, 9.567, 15.524], [6.292, 4.746, 17.323], [1.498, 0.742, 15.369], [8.903, 2.694, 19.833], [10.434, 8.014, 18.821], [3.265, 10.185, 16.087], [1.291, 9.355, 11.578], [4.467, 0.959, 17.176], [5.109, 4.316, 12.004], [9.545, 6.315, 13.444], [1.82, 5.758, 13.244], [6.576, 2.565, 18.807], [1.089, 7.189, 14.553], [6.874, 0.637, 13.96], [4.923, 6.491, 17.169], [5.32, 3.1, 15.405], [8.687, 7.555, 12.218], [7.281, 1.352, 20.893], [5.858, 8.5, 13.918], [4.852, 0.895, 20.35]]}, "structure_after_r2SCAN": {"cell_angstrom": [10.5, 10.5, 30.0], "elements": "O Si O Si O O O O O O Si O Si O O O O Si O Si O O O Si O O Si O O O O Si Si Si O O Si O Si O O O O O O O Si Si Si O Si O Si Si O Si O O O O Si O Si Si O O O O O O Si O O Hf O O Hf Hf Hf Hf O Hf O O Hf O Hf Hf Hf Hf O Hf O O O Hf O O Hf Hf O O O O O O O O O O O Hf Hf O O O O O Hf O Hf Hf O Hf Hf O O O Hf O O O O O O O Hf O O O O O O O Ce O O O O O Ce O Ce Ce O O O O O Ce Eu Eu O Ce O O O", "tags": "01110011101001001010010001100110000011100011000111010000011110111111101121121222211212222111122112211222212212121121222121121112222112111112121111111111111111111111111", "positions_angstrom": [[3.092, 1.121, 7.855], [0.492, 0.155, 18.23], [5.304, 6.002, 10.026], [4.344, 8.147, 13.102], [2.183, 6.984, 6.064], [3.866, 6.94, 8.105], [1.854, 2.43, 9.599], [10.53, 7.061, 10.844], [4.289, 0.278, 14.128], [9.058, 6.115, 8.773], [3.765, 0.373, 12.597], [5.565, 9.463, 7.697], [1.804, 0.98, 8.821], [0.422, 4.631, 9.624], [3.583, 2.873, 6.041], [0.832, 9.074, 6.703], [8.763, 3.516, 11.024], [8.568, 6.41, 7.263], [1.843, 10.177, 9.768], [7.041, 9.083, 8.258], [3.903, 4.361, 8.338], [8.924, 1.236, 14.395], [1.005, 6.893, 8.376], [4.42, 4.039, 6.824], [9.868, 6.897, 6.374], [7.452, 9.99, 12.308], [5.716, 2.731, 11.66], [9.535, 0.22, 5.694], [8.294, 2.97, 8.324], [1.367, 3.47, 11.817], [4.602, 1.535, 11.803], [8.001, 0.454, 6.227], [0.483, 0.132, 6.429], [3.167, 1.306, 6.25], [6.786, 10.088, 5.489], [8.024, 4.979, 6.64], [4.09, 3.623, 15.064], [7.04, 6.125, 12.0], [6.39, 8.257, 15.436], [7.524, 7.674, 7.505], [7.779, 2.079, 6.049], [0.487, 0.898, 7.876], [7.284, 9.087, 9.865], [9.622, 9.521, 11.041], [7.997, 10.326, 7.756], [5.934, 3.531, 7.031], [3.774, 6.914, 6.46], [7.976, 2.65, 9.899], [1.697, 3.9, 10.279], [2.97, 8.231, 13.972], [7.532, 3.424, 6.972], [4.354, 5.194, 15.229], [3.947, 5.738, 9.211], [5.308, 9.598, 6.1], [4.627, 8.132, 5.749], [0.841, 7.464, 6.852], [4.285, 0.281, 5.682], [8.317, 1.09, 10.201], [10.286, 8.761, 13.625], [3.226, 3.201, 13.749], [1.82, 3.878, 13.312], [4.343, 5.45, 5.996], [0.021, 6.185, 9.469], [5.514, 5.752, 11.625], [9.625, 6.732, 16.402], [3.19, 3.168, 16.408], [2.789, 5.181, 10.268], [4.46, 6.745, 12.336], [6.898, 2.405, 12.728], [1.712, 0.873, 5.618], [8.113, 10.151, 10.851], [6.354, 2.768, 10.162], [3.496, 2.548, 22.401], [9.894, -0.317, 15.047], [9.998, 9.844, 17.11], [8.696, 7.794, 24.356], [3.02, 9.693, 20.208], [9.993, 2.543, 23.984], [2.082, 7.795, 22.883], [4.745, 2.543, 23.985], [6.216, 9.543, 22.594], [8.908, 8.025, 17.785], [1.906, 9.84, 18.451], [8.745, 6.042, 22.398], [5.05, 2.462, 17.362], [8.696, 0.796, 24.356], [9.993, 6.042, 23.984], [9.994, 9.542, 23.985], [7.33, 0.793, 22.88], [1.896, 2.913, 19.692], [4.591, 8.397, 19.815], [0.914, 3.348, 16.511], [7.334, 9.113, 18.475], [8.745, 9.542, 22.398], [3.447, 7.796, 24.359], [8.06, 5.058, 16.528], [2.136, 0.993, 20.681], [3.446, 4.3, 24.36], [2.08, 4.296, 22.884], [3.483, 6.328, 20.291], [7.165, 7.766, 20.815], [0.637, 4.293, 24.406], [3.446, 0.796, 24.358], [8.696, 4.295, 24.356], [0.968, 6.045, 22.595], [9.944, 0.385, 19.439], [8.746, 2.544, 22.397], [5.89, 7.792, 24.404], [1.365, 4.288, 18.249], [6.218, 2.543, 22.595], [7.933, 4.34, 14.666], [4.744, 9.542, 23.985], [5.46, 2.211, 20.433], [5.029, 8.418, 16.332], [5.889, 0.793, 24.406], [4.146, 9.359, 11.98], [0.967, 2.544, 22.596], [0.968, 9.545, 22.596], [7.331, 4.293, 22.88], [3.995, 2.819, 19.146], [2.08, 0.795, 22.884], [1.108, 6.354, 17.712], [1.275, 5.274, 15.976], [7.33, 7.794, 22.881], [6.311, 9.436, 20.073], [9.494, 3.731, 16.934], [6.949, 6.83, 15.949], [3.496, 9.544, 22.4], [4.744, 6.042, 23.984], [6.216, 6.043, 22.593], [3.496, 6.046, 22.4], [7.983, 6.203, 18.425], [5.292, 5.78, 19.587], [0.638, 7.794, 24.408], [0.647, 3.326, 14.33], [2.458, 4.529, 20.717], [7.13, 5.899, 20.14], [-0.045, 3.188, 20.17], [7.166, 3.973, 20.733], [0.638, 0.793, 24.408], [1.762, 7.83, 16.39], [5.889, 4.292, 24.406], [2.973, 6.419, 18.387], [2.272, 7.863, 20.791], [8.955, 3.484, 13.199], [2.148, 0.412, 12.41], [1.005, 1.686, 17.822], [7.631, 9.346, 15.395], [6.297, 4.342, 17.203], [1.252, 0.204, 15.299], [8.802, 2.162, 19.927], [10.423, 7.505, 18.833], [3.118, 9.804, 16.039], [1.203, 9.249, 11.509], [4.444, 0.595, 17.058], [5.135, 4.211, 11.968], [9.609, 6.02, 13.314], [1.94, 5.486, 13.285], [6.48, 2.112, 18.747], [1.068, 6.874, 14.555], [6.646, 0.681, 14.112], [4.901, 6.166, 17.096], [5.38, 2.612, 15.285], [8.682, 7.444, 12.309], [7.162, 0.82, 20.804], [5.786, 8.343, 13.891], [4.747, 0.382, 20.27]]}, "run_times": ["melt and quench of 2 cells with the learned potential PET-MAD, 64 runs (167 atoms): 2,068 to 5,262 s each on 4 vCPUs (AMD EPYC, Intel Xeon).", "r²SCAN relaxation in VASP, 128 runs (167 atoms): 1,281 to 13,931 s each on 16 vCPUs (AMD EPYC, Intel Xeon).", "HSE06 single point in VASP, 4 runs (167 atoms): 1,666 to 3,541 s each on 16 vCPUs (AMD EPYC, Intel Xeon)."]}